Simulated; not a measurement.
{"formula": "YbLuRh4", "space_group": "F-43m", "property": "orbital make-up of the electronic states", "method": {"name": "r²SCAN, with Löwdin's projections of the states", "program": "our DFT code", "known_error": "In our tests on 61 crystals, our DFT code and VASP agreed within 0.05 eV on a centre and 1 point on a share nine times in ten, but another choice of orbitals often changes a share by 10 to 60% of itself, and typically moves a centre by 0.1 eV, or by 0.3 for an early metal's d and 0.7 for a metal's p."}, "notes": ["Our DFT code projects the states on free atoms' orbitals, made orthogonal by Löwdin's method, and our own script averages over energy, so counts and shares are approximate.", "A shell's centre is the mean energy of the middle 80% of its filled states, over all its element's atoms, and its marks are the means around their 10% and 90% points. Its count includes its share of the bonds, so a formally empty shell has one too.", "Energies are from the Fermi level, and states are counted down to −12 eV, or −17 for Yb 5d and Lu 5d. A shell may have gaps between its marks, so its centre is a mean and needn't be a level. Weight in a distant band can pull a mark far out, and the centre too.", "Densities of states are of both spins, and are converged to about 5%, except beside narrow peaks and in dips. Those at the Fermi level are averaged over about 0.1 eV, so beside a steep edge they take in its tail.", "The rest of the states lies in shells that aren't named, such as most elements' outer s, or in no orbital, as between the atoms. Most metals' empty p shells aren't projected on, so their neighbours' counts and shares take in part of that weight.", "The d shells of Yb and Lu are wide enough to take in part of the neighbours' states, so their weight in the filled states and at the Fermi level can be too high.", "r²SCAN puts Lu's filled 4f levels too high, so their centre is too shallow.", "These states are calculated without spin–orbit coupling, which would split Lu 4f and Yb 4f.", "The remaining notes are on the crystal's structure and ground state.", "r²SCAN binds trivalent Yb too weakly, by about 0.6 eV for each Yb atom beyond its usual error, and divalent YbCl₂ by 0.4, in our tests against measurement. It also puts Yb's filled 4f levels too high, which narrows the gap of a compound of divalent Yb or closes it.", "r²SCAN can give a metal moments that are too large, or that the real one lacks, and can choose the wrong order."], "caution": "The crystal's structure or ground state is in some doubt; see the notes after the results.", "values": {"filled_shells": {"Yb 5d": {"electrons_per_atom": 2.0, "centre_eV": -2.74, "lower_mark_eV": -4.7, "upper_mark_eV": -0.8}, "Yb 4f": {"electrons_per_atom": 13.7, "centre_eV": -0.55, "lower_mark_eV": -0.9, "upper_mark_eV": -0.2}, "Lu 5d": {"electrons_per_atom": 1.9, "centre_eV": -2.54, "lower_mark_eV": -4.4, "upper_mark_eV": -0.8}, "Lu 4f": {"electrons_per_atom": 14.0, "centre_eV": -4.78, "lower_mark_eV": -4.8, "upper_mark_eV": -4.7}, "Rh 4d": {"electrons_per_atom": 8.2, "centre_eV": -2.53, "lower_mark_eV": -4.5, "upper_mark_eV": -0.6}}, "states_at_the_fermi_level_per_eV_per_atom": 1.4, "mean_states_per_eV_per_atom_in_ranges_from_the_fermi_level": {"−1.5 to 0 eV": 2.73, "−0.3 to 0 eV": 2.12, "0 to 0.3 eV": 0.62, "0 to 1.5 eV": 0.65}, "shares_at_the_fermi_level_percent": {"Yb 4f": 60, "Rh 4d": 32, "Lu 5d": 2, "Yb 5d": 2, "the rest": 3}, "states_at_the_fermi_level_per_eV_per_atom_of_its_element": {"Yb 5d": 0.17, "Yb 4f": 5.1, "Lu 5d": 0.2, "Lu 4f": 0.002, "Rh 4d": 0.68}}, "structure": {"cell": {"a": 7.435}, "sites": [["Yb", "4a", 0, 0, 0], ["Lu", "4c", 0.25, 0.25, 0.25], ["Rh", "16e", 0.6249, 0.6249, 0.6249]], "relaxed_in": "r²SCAN", "starting_structure": "a guess, made by putting other elements into another crystal's structure, and relaxing or resizing it with learned potentials"}, "ground_state": {"method": "r²SCAN", "program": "our DFT code", "energy_above_hull_meV_per_atom": 2, "magnetic_order": "antiferromagnetic", "kind_of_order_is_decided_in_this_method": false}, "notes_on_the_results": {"notes": ["Within 1.5 eV of the Fermi level the density of states, per eV and atom and averaged over about 0.1 eV, is highest (4.92) at −0.65 eV. It stays above half of that from −1.03 to −0.23 eV. Within 1.5 eV of the Fermi level it is lowest (0.49) at +0.35 eV.", "The remaining notes are on the crystal's structure and ground state.", "The magnetic order is undecided, since the lowest states are too close to rank with confidence.", "Spin–orbit coupling takes the ground state's density of states at the Fermi level from 1.40 to 2.02 per eV per atom. So large a change may come from a sharp peak, and is then unreliable.", "Spin–orbit coupling takes the ground state's largest spin moment from 0.36 to 0.24 μB."]}, "run_times": {"this_property": ["Our DFT code, r²SCAN single point with density of states (12 atoms, 245 k-points, 1,521-point k-mesh for the density of states, spin-polarised): 2.5 min on 16 vCPUs (Intel Xeon)."]}}